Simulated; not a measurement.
{"material": "amorphous Si₆₉Ca₃₁ oxynitride with 50% N", "nominal_atomic_percent": {"Ca": 13.18, "N": 28.74, "O": 28.74, "Si": 29.34}, "how_its_cells_were_made": "The learned potential PET-MAD-S 1.6 cooled 6 melts of about 100 atoms (starting temperature 3600 to 4100 K) at 78 to 90 K/ps, with its pressure corrected to DFT's, to 45% of their starting temperature, and then to 300 K in a few ps. VASP, in r²SCAN+rVV10 without spin, then relaxed each glass's atoms and volume at 0 K. Springs kept the hot anions from pairing. So fast a quench leaves more disorder than a real glass has, and the composition may really crystallise or unmix.", "cell": "Number 1 of 6. One cell's values scatter about the glass's.", "atoms_in_the_cell": {"Ca": 13, "N": 28, "O": 29, "Si": 29}, "structure": {"method": "A learned potential's quench, last relaxed in r²SCAN+rVV10 by our DFT code.", "cubic_cell_side_angstrom": 10.799, "positions_angstrom": {"Ca": [[1.69, 6.41, 3.27], [1.4, 4.21, 0.8], [7.83, 9.45, 8.94], [5.84, 1.71, 1.82], [9.16, 6.83, 0.67], [2.34, 6.34, 8.04], [10.38, 9.8, 0.84], [2.91, 9.94, 2.78], [8.48, 2.5, 5.51], [5.97, 8.04, 2.52], [0.69, 1.62, 8.39], [7.85, 2.28, 10.11], [6.28, 8.02, 5.96]], "N": [[6.45, 0.18, 10.37], [7.89, 7.14, 3.81], [3.72, 4.53, 4.02], [4.2, 7.31, 9.55], [2.56, 1.38, 6.93], [6.23, 5.3, 5.36], [6.02, 5.5, 8.14], [8.74, 0.69, 1.04], [3.55, 10.08, 5.17], [1.93, 10.61, 0.76], [6.2, 10.01, 4.68], [1.72, 5.17, 5.97], [10.77, 2.84, 6.05], [7.72, 1.45, 3.54], [5.01, 5.75, 0.38], [3.65, 7.97, 7.02], [9.94, 8.11, 5.31], [4.49, 7.33, 4.37], [5.09, 1.74, 8.61], [6.1, 5.43, 2.84], [4.12, 3.76, 6.72], [4.34, 1.37, 3.57], [0.31, 7.68, 7.44], [1.84, 8.11, 4.76], [0.58, 10.24, 9.22], [3.72, 10.05, 9.31], [10.31, 2.32, 3.41], [5.31, 1.28, 6.19]], "O": [[2.41, 6.18, 0.98], [5.92, 8.9, 8.07], [9.83, 5.44, 6.25], [8.97, 3.28, 1.68], [4.43, 3.5, 1.89], [3.99, 8.25, 1.45], [8.73, 9.72, 3.56], [8.57, 4.42, 3.99], [2.32, 2.31, 2.04], [0.5, 4.54, 8.19], [6.53, 10.29, 2.18], [8.23, 7.17, 7.35], [9.85, 2.78, 9.43], [2.17, 2.92, 4.49], [9.79, 8.14, 9.74], [1.84, 2.36, 10.29], [7.15, 6.82, 9.81], [6.62, 3.6, 0.65], [1.25, 0.63, 4.56], [7.78, 0.86, 7.74], [1.74, 8.19, 9.79], [6.83, 3.19, 7.06], [1.05, 10.0, 6.52], [8.68, 4.93, 8.68], [10.26, 7.93, 2.46], [0.12, 4.96, 2.66], [4.11, 1.22, 0.32], [7.99, 8.9, 0.59], [10.46, 5.19, 10.58]], "Si": [[5.53, 6.26, 9.65], [3.52, 2.82, 3.18], [8.94, 1.72, 2.38], [2.1, 9.88, 9.99], [9.79, 3.91, 2.95], [4.34, 8.66, 8.4], [4.87, 0.51, 9.82], [3.72, 6.99, 0.47], [6.39, 1.56, 7.44], [0.31, 8.58, 8.95], [7.62, 6.07, 8.42], [7.39, 5.56, 4.0], [5.6, 4.56, 1.42], [7.44, 10.38, 0.8], [10.09, 4.34, 9.3], [0.67, 2.15, 4.65], [4.92, 0.33, 4.84], [9.24, 8.15, 3.72], [3.42, 8.29, 5.37], [7.36, 10.6, 3.65], [2.91, 4.15, 5.47], [4.05, 2.02, 7.17], [5.74, 4.43, 6.78], [2.48, 1.42, 0.62], [2.21, 0.14, 5.85], [4.93, 5.7, 4.15], [0.71, 8.54, 5.89], [9.73, 7.02, 6.6], [0.33, 4.43, 6.52]]}}, "density": {"method": "The volume that VASP's r²SCAN+rVV10 gave after the learned potential's quench.", "known_error": "It was 4% from the measured density (root mean square) in 45 oxide glasses and dense films.", "g_per_cm3": 2.89}, "thermal_conductivity": {"method": "Calculated by the harmonic theory of Allen and Feldman, in r²SCAN+rVV10 without spin, by our plane-wave PAW DFT code. That relaxed the cell's atoms again at its volume, to 0.003 eV/Å, and found its force constants by perturbation theory, at 500 eV and Γ. They were interpolated to 4×4×4 wavevectors, with the long-ranged forces of the Born charges. A mode's diffusivity sums its couplings to the others by the heat flux, and we gave that sum's delta function a Gaussian's standard deviation of 1.5 meV, which is four spacings of the lower half of the modes. The modes have Bose–Einstein statistics, and the structure is frozen at every temperature. Anharmonicity, the long free paths of sound waves, any electrons' heat and a film's interfaces are left out.", "known_error": "It usually reads low, and it failed its check on films. For about 55 bulk oxide glasses at room temperature, it gave a median 0.8 of the measured value, and 0.65 to 1.1 for eight in ten. About a quarter of those were measured as diffusivities, which we multiplied by our own heat capacities. For 19 oxide and nitride films the median was 0.8 too, but that range was 0.5 to 1.6, and it predicted the changes between one laboratory's films no better than assuming none. In–Zn and In–Ga–Zn oxides read 0.45 to 0.75, and no oxide of Hf or Zr could be checked. Other temperatures are nearly unchecked, and the cold values can be much lower still, as Si₃N₄'s was at 100 K.", "at_300_k_w_per_m_k": 1.02, "along_x_y_and_z_at_300_k_w_per_m_k": [1.02, 1.03, 0.994], "by_temperature_w_per_m_k": {"100 K": 0.467, "150 K": 0.68, "200 K": 0.829, "250 K": 0.936, "300 K": 1.02, "400 K": 1.12, "500 K": 1.18, "600 K": 1.22}}, "dielectric_response": {"method": "Perturbation theory in r²SCAN+rVV10 by our DFT code, on a shifted 2×2×2 mesh, with the ions' part from the harmonic modes at Γ. One soft mode can dominate that part in a cell.", "known_error": "These weren't themselves checked against measurements. In 356 oxide cells both constants were a median 2% above those of a method in VASP, whose static constant erred by about 25% against measured oxides. That one was 1.6 to 1.8 times too high for five of nine films with much La or Zr, and only 0.4 to 0.6 of the four highest measured constants, those of Nb₂O₅, SrTa₂O₆, LaLuO₃ and a bismuth borate.", "electronic_dielectric_constant": 3.31, "static_dielectric_constant": 11.1, "mean_born_charges_e": {"Ca": 2.4, "N": -2.29, "O": -1.94, "Si": 3.07}}, "run_times": ["r²SCAN+rVV10 relaxation, perturbation theory with a field and Allen–Feldman sums in our DFT code (99 atoms): 385 s on 16 vCPUs (AMD EPYC)."]}